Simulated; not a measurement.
{"formula": "Ba8AsN2", "space_group": "C2/m", "property": "Bader charges", "method": {"name": "r²SCAN+rVV10, with Bader's analysis of the density", "program": "our DFT code", "known_error": "In our tests on over 100 crystals, our DFT code's and VASP's mean charges of an element differed by 0.01 e in the median, and by about 0.3 e at most, in perchlorates, where our DFT code's match a calculation with all the electrons."}, "notes": ["Sites are numbered by element in the order of the structure's list, and are given only where an element's atoms differ by 0.05 e or more.", "A Bader charge is not an oxidation state: in a salt it's usually smaller, and in an alloy it also counts how the atoms share the space.", "Our own script averages the atoms' charges, and gives any maximum of the density on a bond between two like atoms of a non-metal or metalloid to those atoms.", "Electrons between the atoms, as in an electride, count as an atom's unless the density has a maximum there."], "caution": "The crystal's structure or ground state is in some doubt; see the notes after the results.", "structure": {"cell": {"a": 14.358, "b": 11.514, "c": 7.072, "beta": 92.37}, "sites": [["Ba", "4i", 0.1879, 0, 0.2729], ["Ba", "4i", 0.3654, 0, 0.7309], ["Ba", "8j", 0.118, 0.1749, 0.7522], ["As", "2a", 0, 0, 0], ["N", "4i", 0.2012, 0, 0.627]], "relaxed_in": "r²SCAN+rVV10", "starting_structure": "a calculated one from the Alexandria database"}, "values": {"mean_charges_e": {"Ba": 0.71, "As": -1.91, "N": -1.88}, "charges_of_unlike_sites_e": {"Ba1": 0.84, "Ba2": 0.59, "Ba3": 0.7}, "mean_basin_volumes_Å3": {"Ba": 60.1, "As": 51.1, "N": 26.1}}, "ground_state": {"method": "r²SCAN+rVV10", "program": "our DFT code", "energy_above_hull_meV_per_atom": 85, "magnetic_order": "none", "kind_of_order_is_decided_in_this_method": false}, "notes_on_the_results": {"notes": ["The remaining notes are on the crystal's structure and ground state.", "A rougher run with a net moment of 1 μB held in the primitive cell lay 15.1 meV per atom lower, so a state with moments probably lies lower."]}, "run_times": {"this_property": ["Our DFT code, r²SCAN+rVV10 single point with Bader charges (11 atoms, 180 k-points): 29 s on 16 vCPUs (AMD EPYC)."]}}